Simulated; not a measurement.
{"formula": "Bi2CuUS6", "space_group": "R3", "property": "Bader charges", "method": {"name": "r²SCAN+rVV10, with Bader's analysis of the density", "program": "our DFT code", "known_error": "In our tests on over 100 crystals, our DFT code's and VASP's mean charges of an element differed by 0.01 e in the median, and by about 0.3 e at most, in perchlorates, where our DFT code's match a calculation with all the electrons."}, "notes": ["A Bader charge is not an oxidation state: in a salt it's usually smaller, and in an alloy it also counts how the atoms share the space.", "Our own script averages the atoms' charges, and gives any maximum of the density on a bond between two like atoms of a non-metal or metalloid to those atoms.", "The values leave out spin–orbit coupling.", "The remaining notes are on the crystal's structure and ground state.", "A partly filled 5f shell has several states in r²SCAN, and a calculation can end in one that is up to 0.1 eV per atom above the lowest, with another gap and another ranking of the magnetic orders.", "The ground state's moments on uranium are the spins alone, without the orbital moments that spin–orbit coupling brings. The real moments on uranium, and their order, may be quite different, or they may vanish.", "r²SCAN puts the filled 5f levels of uranium too high and the empty ones too low, so the real gap may be much wider than r²SCAN's.", "The ground state's two gaps alone don't show whether spin–orbit coupling has inverted the bands.", "With spin–orbit coupling a gap in r²SCAN+rVV10 is usually too narrow, unless the bands are inverted, so it needn't be nearer the real one than the gap without.", "r²SCAN+rVV10 can choose the wrong magnetic order, or give one to a crystal that really has none."], "caution": "The crystal's structure or ground state is in some doubt; see the notes after the results.", "structure": {"cell": {"a": 6.829, "c": 18.456}, "sites": [["Bi", "3a", 0, 0, 0], ["Bi", "3a", 0, 0, 0.4854], ["Cu", "3a", 0, 0, 0.2335], ["U", "3a", 0, 0, 0.8045], ["S", "9b", 0.0122, 0.3774, 0.5601], ["S", "9b", 0.039, 0.707, 0.3932]], "relaxed_in": "r²SCAN+rVV10", "starting_structure": "a calculated one from the Alexandria database"}, "values": {"mean_charges_e": {"Bi": 1.41, "Cu": 0.58, "U": 2.14, "S": -0.92}, "mean_basin_volumes_Å3": {"Bi": 22.6, "Cu": 15.9, "U": 18.3, "S": 28.2}}, "ground_state": {"method": "r²SCAN+rVV10", "program": "our DFT code", "energy_above_hull_meV_per_atom": 83, "magnetic_order": "ferromagnetic", "kind_of_order_is_decided_in_this_method": false}, "notes_on_the_results": {"notes": ["The remaining notes are on the crystal's structure and ground state.", "The magnetic order is undecided, since the lowest states are too close to rank with confidence.", "The gap depends on the order: in r²SCAN+rVV10 and on the same k-points, another state, with opposed spins and no net moment, has a gap that is 0.09 eV wider."]}, "run_times": {"this_property": ["Our DFT code, r²SCAN+rVV10 single point with Bader charges (10 atoms, 196 k-points, spin-polarised): 89 s on 16 vCPUs (Intel Xeon)."]}}